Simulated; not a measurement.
{"formula": "Li5GaS4", "space_group": "P2_1/m", "property": "Bader charges", "method": {"name": "r²SCAN, with Bader's analysis of the density", "program": "our DFT code", "known_error": "In our tests on over 100 crystals, our DFT code's and VASP's mean charges of an element differed by 0.01 e in the median, and by about 0.3 e at most, in perchlorates, where our DFT code's match a calculation with all the electrons."}, "notes": ["A Bader charge is not an oxidation state: in a salt it's usually smaller, and in an alloy it also counts how the atoms share the space.", "Our own script averages the atoms' charges, and gives any maximum of the density on a bond between two like atoms of a non-metal or metalloid to those atoms.", "The remaining notes are on the crystal's structure and ground state.", "The gap in r²SCAN is typically 20 to 30% too narrow, by our tests."], "values": {"mean_charges_e": {"Li": 0.89, "Ga": 1.28, "S": -1.43}, "mean_basin_volumes_Å3": {"Li": 3.7, "Ga": 12.1, "S": 34.3}}, "structure": {"cell": {"a": 6.246, "b": 7.815, "c": 6.871, "beta": 90.67}, "sites": [["Li", "2a", 0, 0, 0], ["Li", "2e", 0.0085, 0.25, 0.4606], ["Li", "2e", 0.3448, 0.25, 0.8335], ["Li", "4f", 0.3549, 0.5134, 0.3337], ["Ga", "2e", 0.6287, 0.25, 0.1718], ["S", "2e", 0.2613, 0.25, 0.1733], ["S", "2e", 0.7527, 0.25, 0.8632], ["S", "4f", 0.2432, 0.5137, 0.669]], "relaxed_in": "r²SCAN", "starting_structure": "a calculated one from the Open Quantum Materials Database"}, "ground_state": {"method": "r²SCAN", "program": "our DFT code", "energy_above_hull_meV_per_atom": 15, "magnetic_order": "none"}, "run_times": {"this_property": ["Our DFT code, r²SCAN single point with Bader charges (20 atoms, 108 k-points): 9 s on 16 vCPUs (AMD EPYC)."]}}